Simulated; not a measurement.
{"formula": "Li8Ta2O9", "space_group": "P-1", "property": "point defect", "of": {"defect": "Li vacancy", "site": ["Li", "2i", 0.4481, 0.1237, 0.2623]}, "method": {"name": "HSE06 supercell at one k-point, with the atoms held where r²SCAN left them after a search in PBEsol, and corrected for its size", "program": "VASP 6.6.1, with our DFT code for the band gap and the permittivities, and pydefect 0.10.1 for the correction", "known_error": "This sort of defect wasn't checked systematically, but donors' levels deeper than 0.1 eV were 0.3 eV from measured ones on average, and anion vacancies' 0.5 eV; it binds localised holes less deeply than our study in r²SCAN, by up to 2 eV in the widest gaps."}, "notes": ["Charges from +3 to −1 were calculated, in a supercell of 152 atoms whose images lie 8.8 Å apart. There, at one mean-value k-point, away from Γ, VASP relaxed 17 defect structures with PBEsol, and then, with r²SCAN, the best at each charge that the defect held. A relaxation stops, often at its first step in the second functional, once it is predicted to gain under 4 meV more in the first or 8 meV in the second, and that gain is counted. One that runs out of steps may have up to 50 meV left. The size correction (after Kumagai and Oba) uses a static permittivity of 15.5 to 18.0 by axis. Of three sites it is on the one that is lowest at a charge of −1, by 0.17 and 0.26 eV in PBEsol. Its other charges were started only there, and on another site its levels may differ. Of the 16 sites that Li has, only three were calculated.", "Only the nearest neighbours are listed, so longer bonds may be left out.", "In such a compound of Ta, HSE06's gap may be too wide as well as too narrow, and the levels' depths err with it.", "The remaining notes are on the crystal's structure and ground state.", "In a wide-gap oxide of Ti, V, Nb, Ta, Mo or W, the gap in r²SCAN is typically 0 to 15% below the measured edge of absorption, by our tests."], "caution": "Some of these results are doubtful; see the notes after them.", "structure": {"cell": {"a": 5.846, "b": 8.753, "c": 15.172, "alpha": 87.21, "beta": 79.21, "gamma": 70.63}, "sites": [["Li", "2i", 0.0259, 0.1259, 0.0415], ["Li", "2i", 0.0695, 0.6217, 0.4637], ["Li", "2i", 0.0909, 0.878, 0.7354], ["Li", "2i", 0.0976, 0.4095, 0.1404], ["Li", "2i", 0.1726, 0.6242, 0.237], ["Li", "2i", 0.1753, 0.8704, 0.5369], ["Li", "2i", 0.2061, 0.3729, 0.9603], ["Li", "2i", 0.242, 0.9095, 0.3479], ["Li", "2i", 0.287, 0.6269, 0.0493], ["Li", "2i", 0.2897, 0.3757, 0.764], ["Li", "2i", 0.3292, 0.1295, 0.4459], ["Li", "2i", 0.3716, 0.8388, 0.1587], ["Li", "2i", 0.4188, 0.379, 0.5219], ["Li", "2i", 0.4405, 0.877, 0.9794], ["Li", "2i", 0.4481, 0.1237, 0.2623], ["Li", "2i", 0.4727, 0.6602, 0.6468], ["Ta", "2i", 0.0077, 0.375, 0.3487], ["Ta", "2i", 0.1403, 0.1231, 0.8558], ["Ta", "2i", 0.2427, 0.129, 0.6391], ["Ta", "2i", 0.391, 0.6254, 0.8543], ["O", "2i", 0.0223, 0.355, 0.857], ["O", "2i", 0.0361, 0.1384, 0.5549], ["O", "2i", 0.0408, 0.874, 0.2524], ["O", "2i", 0.1021, 0.3766, 0.6591], ["O", "2i", 0.1005, 0.6351, 0.9401], ["O", "2i", 0.1304, 0.1434, 0.3433], ["O", "2i", 0.1459, 0.8889, 0.0632], ["O", "2i", 0.194, 0.6238, 0.7496], ["O", "2i", 0.205, 0.3852, 0.4359], ["O", "2i", 0.2641, 0.8733, 0.8414], ["O", "2i", 0.277, 0.6128, 0.5605], ["O", "2i", 0.3088, 0.3724, 0.247], ["O", "2i", 0.3413, 0.1117, 0.9426], ["O", "2i", 0.3591, 0.8968, 0.6425], ["O", "2i", 0.4217, 0.1255, 0.7501], ["O", "2i", 0.4231, 0.3627, 0.0569], ["O", "2i", 0.4753, 0.8556, 0.441], ["O", "2i", 0.4886, 0.6056, 0.1559]], "relaxed_in": "r²SCAN", "starting_structure": "a guess, made by putting other elements into another crystal's structure, and relaxing or resizing it with learned potentials"}, "values": {"host_band_gap_eV": 5.57, "stable_charges": null, "transition_levels": [{"charges": "+2/+1", "above_valence_band_eV": null, "below_conduction_band_eV": null}, {"charges": "+1/0", "above_valence_band_eV": null, "below_conduction_band_eV": null}, {"charges": "0/-1", "above_valence_band_eV": 1.04, "below_conduction_band_eV": 4.53}]}, "ground_state": {"method": "r²SCAN", "program": "our DFT code", "energy_above_hull_meV_per_atom": 0, "magnetic_order": "none"}, "notes_on_the_results": {"notes": ["VASP then ran HSE06 on four of the defect's structures and on the perfect cell, with the atoms held. Those are the states that were stable in r²SCAN or might become so, and the hybrid hasn't tested any other charge. The valence-band top is the perfect cell's highest level, moved by r²SCAN's step from its k-point to the true top, and the gap of 5.6 eV is HSE06's by our DFT code. These values leave out spin–orbit coupling, which narrows the ground state's gap by 0.03 eV.", "The study in r²SCAN has these doubts. The closed shell at a charge of +1 came out unstable beside a stable open one, from whose structure it wasn't started. So a lower form or spin of it may have been missed, and its energy and levels aren't settled. By this method a hole also traps itself in the perfect crystal, by 0.93 eV, so no more than the rest of its depth binds it to the defect. The hybrid ran only on its structures, so a level beside a charge of +1 isn't settled here either.", "As the Fermi level rises through the gap, the defect's charge seems to go from +2 to +1, then 0, then −1. (+2/+1) isn't settled, and came out 0.65 eV above the valence-band top and 4.92 eV below the conduction-band bottom. (+1/0) isn't settled, and came out 0.96 eV above the valence-band top and 4.60 eV below the conduction-band bottom. (0/−1) lies 1.04 eV above the valence-band top and 4.53 eV below the conduction-band bottom.", "Counting from the valence-band top, the study from r²SCAN's energies, in the same gap, has (+2/0) unsettled at 0.47 eV; (0/−1) at 1.63 eV. That study's energy at a charge of 0 isn't plain r²SCAN's, whose self-interaction tends to spread a carrier. The trapped hole's energy is taken from its orbital, as calculated in the same structure without that carrier. Not all of that study's levels are settled.", "At a charge of −1, its 5 nearest O (at first 1.96 to 2.08 Å away) move about 0.1 Å outwards. At a charge of 0, with one unpaired electron and 75% of the atoms' spin on one O, its 5 nearest O (at first 1.96 to 2.08 Å away) move about 0.05 Å outwards. At a charge of +1, one O atom nearby moves 1.2 Å towards the site, and then has 1 O at 1.52 Å. At a charge of +2, with one unpaired electron and 85% of the atoms' spin on two O, one O atom nearby moves 1.4 Å towards the site, and then has 1 O at 1.37 Å.", "At a charge of +2, HSE06 leaves a force of 1.4 eV/Å, net of any in the perfect cell, on an atom, so that state might gain up to some tenths of an eV by relaxing. With self-interaction taken out, the study in r²SCAN traps a hole 1.63 eV from the valence-band top, at a charge of 0. Methods can differ by half an eV or more on such a carrier, even on one structure."]}, "run_times": {"this_property": ["Our DFT code, r²SCAN single point (76 atoms, 16 k-points): 16 s on 16 vCPUs (AMD EPYC).", "Our DFT code, HSE06 single point with band energies (76 atoms, 12 k-points, bands at 6 k-points): 6.6 min on 32 vCPUs (AMD EPYC).", "Our DFT code, r²SCAN single point with band energies (76 atoms, 30 k-points, bands at 4 k-points): 20 s on 16 vCPUs (AMD EPYC).", "Our DFT code, r²SCAN DFPT Γ-point phonons, permittivity and Born charges with their ground state (76 atoms, 16 k-points, further k-points of its own for the field's response): 7.3 min on 16 vCPUs (AMD EPYC).", "pydefect, finite-size charge corrections, 30 runs: 2 to 11 s each on 4 vCPUs, summing to 2.0 min.", "Its runs, timed or not, include those on the perfect crystal, and the semilocal search for the defect's structures."]}}